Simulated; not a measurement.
{"material": "amorphous La₂Si₂O₇ on InP", "family": "amorphous insulators on silicon, germanium and other cubic channels", "design": {"channel": "InP", "host": "La", "guest": "Si", "share": 0.5, "nitrogen": 0}, "what": "one periodic stack of amorphous La₂Si₂O₇ and InP(001), with two interfaces", "formula": "In48La26O103P40Si26", "method": "A stack is periodic, with two abrupt interfaces on InP(001), and has no native oxide, interlayer, hydrogen or fixed charge. Both of the channel's faces end in In. The insulator has just enough extra anions to take the electrons of the faces' cut bonds. The insulator was melted and quenched between the faces by the learned potential PET-MAD, with every mass set to 25 u, under restraints that keep the channel whole, its back bonds free of anions, the anions apart and the film unpolarised. Then r²SCAN relaxed it for up to about eight steps at one k-point, with the channel's inner planes held, and lined up the two sides by the potentials at their atoms. The insulator's edges are medians over 6 cells of the glass alone, which PET-MAD quenched and r²SCAN relaxed. They are from PBE0 with 1/ε∞ of exact exchange, in one snapshot of PET-MAD's zero-point and 300 K vibrations. The channel's edges are HSE06's at r²SCAN's lattice, with the valence edge raised as spin–orbit coupling raises r²SCAN's. The code is our DFT code, but for the channel's lattice and spin–orbit shift and the glass's ε∞, which are VASP's.", "check_against_measurements": {"summary": "This method failed its check, against internal photoemission from one group on 12 channels and photoemission from seven groups on silicon. Between channels, a change in the insulator's conduction edge over the channel's valence edge was 0.68 eV off (root mean square), where 0.5 was allowed and predicting no change gives 0.70. A change of insulator was 0.69 eV off for electrons, against 0.64, and 0.87 for holes, against 0.92. Without silica, both were about twice as far off as predicting no change. Against internal photoemission, the conduction edges of insulators other than silica lay 0.5 eV too low on silicon, on average, and 0.5 eV too high on germanium. Barriers for holes were 0.7 eV too high on average, and Al₂O₃'s and HfO₂'s on silicon 0.9 to 2.3 eV too high. Nine of the alloy channels weren't compared, SiGe among them. The channel's gap, which the barrier for electrons subtracts, is unchecked, as are the density, the permittivity and the bonds.", "properties": {}}, "caveats": ["The potential feels no long-range field, and it sets where the ions near the interface end up, and so the interface's dipole. Melting eight pairs again in r²SCAN moved their mean barriers by up to 0.7 eV, and the standard errors leave that out.", "A stack has a gap if r²SCAN gives it over 0.3 eV at its one k-point. The others are averaged in, and the mean is unsound if they are the majority.", "By our own rule, a cell is partly crystallised if its cations' strongest Bragg peak is over half a perfect crystal's. Glassy ones have 0.15 to 0.4 of it, and some lie between.", "The hybrid's gaps of these glasses can miss those of real films by about 2 eV either way. Silica's is 9.9 eV against a measured 8.9 (Afanas'ev and Stesmans, 2000)."], "this_stack": {"electron_barrier_ev": 2.857, "hole_barrier_ev": 2.566, "r2scan_gap_at_one_k_point_ev": 1.871}, "mean_of_all_stacks": {"electron_barrier_ev": 3.296, "hole_barrier_ev": 2.125, "percent_with_a_gap": 100.0}, "partly_crystallised": false, "strongest_bragg_peak_of_the_cations": 0.198, "mean_atom_of_the_channel_faces": {"bonds_to_insulator_anions": 2.188, "bonds_to_insulator_cations": 0.0, "bonds_along_the_face": 0.0, "share_with_under_four_bonds": 0.0}, "largest_force_left_ev_angstrom": 0.138, "quench_ps": 13.8, "structure_from_learned_potential": {"lattice_angstrom": [[11.81, 0.0, 0.0], [0.0, 11.81, 0.0], [0.0, 0.0, 33.44]], "sites_fractional": [["In", 0.9377, 0.0571, 0.4648], ["In", 0.2939, 0.2642, 0.4415], ["In", 0.0276, 0.5034, 0.4379], ["In", 0.2341, 0.7477, 0.4352], ["In", 0.5267, 0.0222, 0.433], ["In", 0.7397, 0.265, 0.4342], ["In", 0.5033, 0.5071, 0.4413], ["In", 0.7319, 0.709, 0.4417], ["P", 0.1427, 0.3665, 0.3971], ["P", 0.3781, 0.1231, 0.3934], ["P", 0.1065, 0.8868, 0.4008], ["P", 0.3786, 0.6325, 0.3977], ["P", 0.6168, 0.3871, 0.3928], ["P", 0.8742, 0.1322, 0.3989], ["P", 0.634, 0.865, 0.399], ["P", 0.882, 0.6157, 0.3979], ["In", 0.0066, 0.252, 0.3535], ["In", 0.2404, 0.9915, 0.3543], ["In", 0.0041, 0.7546, 0.3542], ["In", 0.2548, 0.5031, 0.3528], ["In", 0.4997, 0.251, 0.3508], ["In", 0.7534, 0.9977, 0.3539], ["In", 0.502, 0.7539, 0.3524], ["In", 0.7541, 0.503, 0.3516], ["P", 0.125, 0.125, 0.309], ["P", 0.375, 0.375, 0.309], ["P", 0.125, 0.625, 0.309], ["P", 0.375, 0.875, 0.309], ["P", 0.625, 0.125, 0.309], ["P", 0.875, 0.375, 0.309], ["P", 0.625, 0.625, 0.309], ["P", 0.875, 0.875, 0.309], ["In", 0.0, 0.0, 0.2649], ["In", 0.25, 0.25, 0.2649], ["In", 0.0, 0.5, 0.2649], ["In", 0.25, 0.75, 0.2649], ["In", 0.5, 0.0, 0.2649], ["In", 0.75, 0.25, 0.2649], ["In", 0.5, 0.5, 0.2649], ["In", 0.75, 0.75, 0.2649], ["P", 0.125, 0.375, 0.2207], ["P", 0.375, 0.125, 0.2207], ["P", 0.125, 0.875, 0.2207], ["P", 0.375, 0.625, 0.2207], ["P", 0.625, 0.375, 0.2207], ["P", 0.875, 0.125, 0.2207], ["P", 0.625, 0.875, 0.2207], ["P", 0.875, 0.625, 0.2207], ["In", 0.0, 0.25, 0.1766], ["In", 0.25, 0.0, 0.1766], ["In", 0.0, 0.75, 0.1766], ["In", 0.25, 0.5, 0.1766], ["In", 0.5, 0.25, 0.1766], ["In", 0.75, 0.0, 0.1766], ["In", 0.5, 0.75, 0.1766], ["In", 0.75, 0.5, 0.1766], ["P", 0.125, 0.125, 0.1324], ["P", 0.375, 0.375, 0.1324], ["P", 0.125, 0.625, 0.1324], ["P", 0.375, 0.875, 0.1324], ["P", 0.625, 0.125, 0.1324], ["P", 0.875, 0.375, 0.1324], ["P", 0.625, 0.625, 0.1324], ["P", 0.875, 0.875, 0.1324], ["In", 0.0073, 0.9952, 0.0884], ["In", 0.2577, 0.2429, 0.0876], ["In", 0.996, 0.4985, 0.0902], ["In", 0.2519, 0.7518, 0.0887], ["In", 0.5079, 0.9932, 0.0888], ["In", 0.7537, 0.2516, 0.0857], ["In", 0.5026, 0.4963, 0.0871], ["In", 0.7512, 0.751, 0.0889], ["P", 0.1178, 0.3692, 0.0486], ["P", 0.3909, 0.1166, 0.0441], ["P", 0.1447, 0.885, 0.0416], ["P", 0.3802, 0.6316, 0.0448], ["P", 0.6271, 0.3772, 0.0383], ["P", 0.8869, 0.1197, 0.0436], ["P", 0.6359, 0.8761, 0.0416], ["P", 0.8677, 0.618, 0.0452], ["In", 0.0328, 0.2225, 0.0008], ["In", 0.293, 0.9895, 0.9912], ["In", 0.0086, 0.7462, 0.013], ["In", 0.2438, 0.5019, 0.0114], ["In", 0.5281, 0.2211, 0.9964], ["In", 0.7463, 0.0168, 0.9983], ["In", 0.507, 0.7538, 0.9981], ["In", 0.7158, 0.5397, 0.9964], ["Si", 0.2159, 0.7779, 0.7355], ["Si", 0.1752, 0.8956, 0.612], ["La", 0.6431, 0.0043, 0.7158], ["O", 0.6222, 0.6109, 0.7603], ["Si", 0.6136, 0.5992, 0.7122], ["Si", 0.0276, 0.2401, 0.8218], ["O", 0.6719, 0.8368, 0.5344], ["O", 0.8538, 0.364, 0.6885], ["O", 0.9183, 0.548, 0.6324], ["O", 0.6199, 0.3155, 0.5471], ["O", 0.8236, 0.621, 0.5622], ["La", 0.4789, 0.7479, 0.7763], ["La", 0.3315, 0.5267, 0.6853], ["O", 0.5618, 0.9812, 0.8521], ["La", 0.8, 0.1881, 0.9102], ["Si", 0.4017, 0.6346, 0.5774], ["O", 0.9067, 0.1628, 0.6155], ["O", 0.2584, 0.6514, 0.5717], ["O", 0.7825, 0.5472, 0.939], ["O", 0.2763, 0.8213, 0.7761], ["La", 0.5947, 0.1085, 0.5248], ["O", 0.041, 0.9675, 0.9324], ["O", 0.6425, 0.4695, 0.8384], ["La", 0.4366, 0.8851, 0.8962], ["O", 0.5804, 0.6192, 0.9691], ["La", 0.533, 0.4423, 0.7852], ["O", 0.7362, 0.5618, 0.6923], ["O", 0.0424, 0.4089, 0.4909], ["O", 0.4124, 0.1968, 0.9489], ["O", 0.1914, 0.1167, 0.5635], ["O", 0.7967, 0.9728, 0.6121], ["O", 0.6697, 0.1537, 0.9696], ["O", 0.2286, 0.3957, 0.7245], ["Si", 0.6432, 0.287, 0.5934], ["O", 0.52, 0.9653, 0.5727], ["La", 0.2141, 0.4807, 0.7919], ["Si", 0.2043, 0.2741, 0.7005], ["La", 0.5899, 0.6158, 0.8926], ["O", 0.965, 0.2241, 0.8644], ["Si", 0.1603, 0.6471, 0.608], ["O", 0.0013, 0.6006, 0.913], ["O", 0.5611, 0.2086, 0.7296], ["O", 0.9802, 0.6072, 0.7984], ["Si", 0.7596, 0.8493, 0.6308], ["O", 0.1323, 0.6216, 0.4664], ["La", 0.9566, 0.3629, 0.6258], ["Si", 0.7855, 0.1074, 0.6246], ["Si", 0.6317, 0.098, 0.845], ["O", 0.4408, 0.0423, 0.7616], ["La", 0.2531, 0.492, 0.5145], ["O", 0.8379, 0.7875, 0.4828], ["O", 0.3887, 0.6758, 0.888], ["O", 0.2705, 0.1734, 0.4933], ["O", 0.401, 0.1631, 0.5565], ["O", 0.5045, 0.9894, 0.6688], ["O", 0.3116, 0.7268, 0.7051], ["O", 0.9484, 0.3078, 0.7885], ["O", 0.3497, 0.4686, 0.8541], ["O", 0.9589, 0.2689, 0.948], ["Si", 0.8257, 0.4753, 0.715], ["O", 0.1401, 0.8777, 0.7168], ["La", 0.0046, 0.0497, 0.5621], ["La", 0.8233, 0.4691, 0.8163], ["O", 0.8996, 0.9807, 0.7359], ["La", 0.2453, 0.0305, 0.7933], ["O", 0.6177, 0.1359, 0.7977], ["Si", 0.2964, 0.584, 0.8737], ["Si", 0.1223, 0.6409, 0.9337], ["O", 0.1205, 0.6212, 0.9813], ["O", 0.4178, 0.6213, 0.625], ["O", 0.9155, 0.76, 0.7403], ["O", 0.8179, 0.6373, 0.8668], ["La", 0.9855, 0.1829, 0.7343], ["O", 0.6418, 0.5804, 0.4721], ["O", 0.3794, 0.561, 0.7689], ["O", 0.9412, 0.5422, 0.7264], ["La", 0.0551, 0.7786, 0.5123], ["O", 0.7341, 0.3682, 0.6146], ["La", 0.3952, 0.2423, 0.8691], ["O", 0.0738, 0.971, 0.6304], ["O", 0.902, 0.8657, 0.5504], ["O", 0.2149, 0.5538, 0.9144], ["O", 0.91, 0.8614, 0.8085], ["O", 0.1354, 0.3261, 0.8317], ["La", 0.3986, 0.1272, 0.6292], ["Si", 0.2751, 0.2072, 0.541], ["O", 0.7204, 0.8759, 0.768], ["O", 0.4319, 0.5433, 0.5444], ["O", 0.0491, 0.9683, 0.4972], ["O", 0.6073, 0.801, 0.9071], ["O", 0.3711, 0.4103, 0.4661], ["O", 0.7906, 0.0054, 0.503], ["Si", 0.1501, 0.9139, 0.9096], ["O", 0.3371, 0.0798, 0.847], ["La", 0.4363, 0.8151, 0.6545], ["La", 0.7258, 0.4814, 0.5317], ["O", 0.7585, 0.8708, 0.6777], ["O", 0.3029, 0.9402, 0.6183], ["Si", 0.2866, 0.2515, 0.9572], ["O", 0.7619, 0.0645, 0.8551], ["La", 0.9794, 0.8731, 0.6802], ["O", 0.5652, 0.731, 0.8319], ["O", 0.4746, 0.9867, 0.4896], ["O", 0.2538, 0.8103, 0.492], ["Si", 0.8003, 0.8739, 0.5186], ["Si", 0.938, 0.3306, 0.5078], ["O", 0.1665, 0.7679, 0.6331], ["La", 0.7255, 0.8545, 0.8523], ["O", 0.1509, 0.9099, 0.8616], ["O", 0.3061, 0.2585, 0.6686], ["O", 0.0627, 0.1256, 0.7983], ["O", 0.1247, 0.6671, 0.7435], ["O", 0.4224, 0.8784, 0.9685], ["O", 0.9016, 0.375, 0.5518], ["O", 0.2608, 0.9674, 0.9291], ["O", 0.867, 0.7627, 0.6234], ["O", 0.3063, 0.3753, 0.9763], ["O", 0.4307, 0.262, 0.7934], ["Si", 0.9887, 0.647, 0.7527], ["Si", 0.5015, 0.1618, 0.7711], ["O", 0.1843, 0.1714, 0.7327], ["O", 0.1408, 0.7709, 0.9201], ["Si", 0.8568, 0.8756, 0.7649], ["O", 0.5386, 0.2742, 0.6247], ["O", 0.1488, 0.8819, 0.5649], ["O", 0.6399, 0.8064, 0.6114], ["O", 0.6224, 0.1562, 0.4586], ["O", 0.0404, 0.6587, 0.5819], ["O", 0.5315, 0.4875, 0.7028], ["O", 0.5979, 0.202, 0.8742], ["O", 0.8239, 0.0058, 0.9414], ["O", 0.9626, 0.1951, 0.5064], ["O", 0.1999, 0.1667, 0.982], ["O", 0.7503, 0.4226, 0.7515], ["O", 0.694, 0.1541, 0.5911], ["O", 0.9059, 0.8206, 0.9719], ["O", 0.5556, 0.7159, 0.698], ["O", 0.8994, 0.8429, 0.8922], ["La", 0.3206, 0.9553, 0.5287], ["La", 0.6472, 0.3249, 0.6825], ["Si", 0.9053, 0.6433, 0.5994], ["O", 0.8883, 0.4355, 0.8826], ["Si", 0.8679, 0.5595, 0.9027], ["Si", 0.9162, 0.9051, 0.9345], ["O", 0.7408, 0.1307, 0.6695], ["O", 0.0774, 0.2822, 0.68], ["O", 0.1996, 0.6265, 0.8419], ["O", 0.4665, 0.7574, 0.5661], ["La", 0.0296, 0.7543, 0.848], ["O", 0.1784, 0.5422, 0.6366], ["La", 0.0705, 0.3605, 0.9019], ["O", 0.8234, 0.3605, 0.4797], ["O", 0.2429, 0.3361, 0.5505], ["O", 0.2363, 0.2658, 0.9122], ["Si", 0.5763, 0.8432, 0.569]]}, "structure_after_r2scan": {"lattice_angstrom": [[11.81, 0.0, 0.0], [0.0, 11.81, 0.0], [0.0, 0.0, 33.44]], "sites_fractional": [["In", 0.9188, 0.064, 0.4679], ["In", 0.2863, 0.2608, 0.4425], ["In", 0.0185, 0.5032, 0.4387], ["In", 0.2242, 0.748, 0.4363], ["In", 0.5194, 0.0208, 0.4345], ["In", 0.7286, 0.2667, 0.4351], ["In", 0.4954, 0.5064, 0.4412], ["In", 0.7233, 0.7091, 0.4426], ["P", 0.1381, 0.3678, 0.3982], ["P", 0.3724, 0.122, 0.3939], ["P", 0.1007, 0.8889, 0.4008], ["P", 0.3724, 0.635, 0.3987], ["P", 0.6102, 0.3888, 0.3924], ["P", 0.8674, 0.1355, 0.4001], ["P", 0.6293, 0.8659, 0.3997], ["P", 0.8757, 0.6178, 0.3988], ["In", 0.0047, 0.2513, 0.3542], ["In", 0.2375, 0.9888, 0.3542], ["In", 0.0025, 0.7537, 0.3544], ["In", 0.253, 0.5017, 0.3534], ["In", 0.4966, 0.248, 0.3512], ["In", 0.7516, 0.9969, 0.3545], ["In", 0.4998, 0.7527, 0.3528], ["In", 0.7523, 0.5016, 0.3518], ["P", 0.125, 0.125, 0.309], ["P", 0.375, 0.375, 0.309], ["P", 0.125, 0.625, 0.309], ["P", 0.375, 0.875, 0.309], ["P", 0.625, 0.125, 0.309], ["P", 0.875, 0.375, 0.309], ["P", 0.625, 0.625, 0.309], ["P", 0.875, 0.875, 0.309], ["In", 0.0, 0.0, 0.2649], ["In", 0.25, 0.25, 0.2649], ["In", 0.0, 0.5, 0.2649], ["In", 0.25, 0.75, 0.2649], ["In", 0.5, 0.0, 0.2649], ["In", 0.75, 0.25, 0.2649], ["In", 0.5, 0.5, 0.2649], ["In", 0.75, 0.75, 0.2649], ["P", 0.125, 0.375, 0.2207], ["P", 0.375, 0.125, 0.2207], ["P", 0.125, 0.875, 0.2207], ["P", 0.375, 0.625, 0.2207], ["P", 0.625, 0.375, 0.2207], ["P", 0.875, 0.125, 0.2207], ["P", 0.625, 0.875, 0.2207], ["P", 0.875, 0.625, 0.2207], ["In", 0.0, 0.25, 0.1766], ["In", 0.25, 0.0, 0.1766], ["In", 0.0, 0.75, 0.1766], ["In", 0.25, 0.5, 0.1766], ["In", 0.5, 0.25, 0.1766], ["In", 0.75, 0.0, 0.1766], ["In", 0.5, 0.75, 0.1766], ["In", 0.75, 0.5, 0.1766], ["P", 0.125, 0.125, 0.1324], ["P", 0.375, 0.375, 0.1324], ["P", 0.125, 0.625, 0.1324], ["P", 0.375, 0.875, 0.1324], ["P", 0.625, 0.125, 0.1324], ["P", 0.875, 0.375, 0.1324], ["P", 0.625, 0.625, 0.1324], ["P", 0.875, 0.875, 0.1324], ["In", 0.0063, 0.9961, 0.0885], ["In", 0.2548, 0.2455, 0.0874], ["In", 0.9952, 0.5002, 0.0898], ["In", 0.2554, 0.748, 0.0871], ["In", 0.506, 0.9926, 0.0884], ["In", 0.7504, 0.2541, 0.0866], ["In", 0.4954, 0.5036, 0.0863], ["In", 0.7486, 0.7527, 0.0885], ["P", 0.119, 0.3746, 0.0475], ["P", 0.3847, 0.1159, 0.0456], ["P", 0.1418, 0.885, 0.0426], ["P", 0.3886, 0.642, 0.0405], ["P", 0.6185, 0.3747, 0.0408], ["P", 0.8852, 0.1255, 0.0451], ["P", 0.6351, 0.8793, 0.0405], ["P", 0.861, 0.6158, 0.0458], ["In", 0.0272, 0.228, 0.0016], ["In", 0.2854, 0.9917, 0.9923], ["In", 0.9989, 0.7504, 0.0158], ["In", 0.2535, 0.5031, 0.0113], ["In", 0.514, 0.2252, 0.9974], ["In", 0.7408, 0.0289, 0.0007], ["In", 0.5349, 0.7716, 0.984], ["In", 0.7061, 0.5323, 0.9992], ["Si", 0.2007, 0.7646, 0.7356], ["Si", 0.1568, 0.8955, 0.6132], ["La", 0.621, 0.0011, 0.7167], ["O", 0.6035, 0.6127, 0.7628], ["Si", 0.5918, 0.606, 0.7145], ["Si", 0.0111, 0.2387, 0.8233], ["O", 0.6536, 0.8434, 0.5365], ["O", 0.8332, 0.3698, 0.6902], ["O", 0.8993, 0.5561, 0.6331], ["O", 0.5968, 0.322, 0.5495], ["O", 0.8004, 0.6274, 0.5632], ["La", 0.463, 0.7414, 0.7831], ["La", 0.3097, 0.5018, 0.6754], ["O", 0.5457, 0.9942, 0.8617], ["La", 0.7909, 0.2007, 0.9129], ["Si", 0.3821, 0.6441, 0.5756], ["O", 0.8869, 0.1678, 0.6172], ["O", 0.2385, 0.6563, 0.5698], ["O", 0.7729, 0.5277, 0.9422], ["O", 0.2655, 0.8158, 0.7746], ["La", 0.5768, 0.1159, 0.526], ["O", 0.0291, 0.9695, 0.9356], ["O", 0.6243, 0.476, 0.8393], ["La", 0.4159, 0.8821, 0.8971], ["O", 0.5721, 0.6056, 0.9693], ["La", 0.5202, 0.4335, 0.785], ["O", 0.7149, 0.5671, 0.6948], ["O", 0.0256, 0.4086, 0.4914], ["O", 0.3999, 0.1798, 0.9498], ["O", 0.1749, 0.1235, 0.5661], ["O", 0.7749, 0.9785, 0.613], ["O", 0.6624, 0.1657, 0.9723], ["O", 0.2116, 0.3991, 0.7268], ["Si", 0.6209, 0.2926, 0.5957], ["O", 0.5028, 0.9751, 0.5745], ["La", 0.2031, 0.4805, 0.7947], ["Si", 0.1853, 0.2785, 0.7023], ["La", 0.5769, 0.6101, 0.8942], ["O", 0.9539, 0.2215, 0.8667], ["Si", 0.1393, 0.649, 0.6055], ["O", 0.9859, 0.5968, 0.917], ["O", 0.5448, 0.2149, 0.7336], ["O", 0.9571, 0.6114, 0.8027], ["Si", 0.7403, 0.8547, 0.632], ["O", 0.1218, 0.6223, 0.4676], ["La", 0.9354, 0.3702, 0.6272], ["Si", 0.7654, 0.1125, 0.6262], ["Si", 0.6147, 0.109, 0.85], ["O", 0.426, 0.0423, 0.7627], ["La", 0.2435, 0.4921, 0.5125], ["O", 0.8215, 0.7911, 0.4848], ["O", 0.3739, 0.6664, 0.89], ["O", 0.2557, 0.1756, 0.4952], ["O", 0.3844, 0.1674, 0.5586], ["O", 0.4791, 0.9877, 0.6706], ["O", 0.289, 0.701, 0.7055], ["O", 0.9281, 0.3074, 0.7914], ["O", 0.3234, 0.4551, 0.8612], ["O", 0.9523, 0.2761, 0.9494], ["Si", 0.8029, 0.479, 0.7171], ["O", 0.1277, 0.8649, 0.7156], ["La", 0.9873, 0.0521, 0.5649], ["La", 0.8063, 0.4724, 0.8172], ["O", 0.8861, 0.9814, 0.739], ["La", 0.2293, 0.0301, 0.7906], ["O", 0.5963, 0.1368, 0.8021], ["Si", 0.2776, 0.5749, 0.8788], ["Si", 0.1057, 0.6394, 0.9384], ["O", 0.1067, 0.6234, 0.9859], ["O", 0.3978, 0.6228, 0.623], ["O", 0.8972, 0.7625, 0.7443], ["O", 0.7973, 0.6375, 0.8724], ["La", 0.9639, 0.1856, 0.7359], ["O", 0.6313, 0.582, 0.4727], ["O", 0.3738, 0.5613, 0.7832], ["O", 0.9172, 0.5435, 0.7314], ["La", 0.0385, 0.7841, 0.5123], ["O", 0.7121, 0.3731, 0.6171], ["La", 0.3732, 0.237, 0.8708], ["O", 0.0553, 0.9692, 0.6325], ["O", 0.8848, 0.8718, 0.5516], ["O", 0.2017, 0.5512, 0.9215], ["O", 0.8864, 0.8638, 0.8129], ["O", 0.1202, 0.3236, 0.8323], ["La", 0.3789, 0.1252, 0.6302], ["Si", 0.2589, 0.2119, 0.5428], ["O", 0.7017, 0.8825, 0.7699], ["O", 0.4169, 0.555, 0.5424], ["O", 0.0339, 0.9742, 0.4985], ["O", 0.5868, 0.7986, 0.92], ["O", 0.3655, 0.4072, 0.4661], ["O", 0.7717, 0.0094, 0.504], ["Si", 0.1343, 0.9113, 0.9122], ["O", 0.3128, 0.077, 0.8461], ["La", 0.4098, 0.8097, 0.6578], ["La", 0.706, 0.4858, 0.5327], ["O", 0.7417, 0.8747, 0.6791], ["O", 0.2838, 0.9407, 0.6206], ["Si", 0.2833, 0.248, 0.9613], ["O", 0.7455, 0.0753, 0.8587], ["La", 0.9615, 0.8704, 0.6825], ["O", 0.5525, 0.7513, 0.8412], ["O", 0.4596, 0.9907, 0.4906], ["O", 0.2375, 0.8138, 0.493], ["Si", 0.782, 0.8785, 0.5202], ["Si", 0.9206, 0.3345, 0.5099], ["O", 0.15, 0.7655, 0.6327], ["La", 0.7122, 0.8674, 0.8593], ["O", 0.133, 0.9031, 0.8644], ["O", 0.286, 0.2751, 0.6688], ["O", 0.0458, 0.1262, 0.7984], ["O", 0.1045, 0.6629, 0.7486], ["O", 0.4133, 0.8869, 0.9685], ["O", 0.8861, 0.3835, 0.5535], ["O", 0.2466, 0.9645, 0.9304], ["O", 0.8477, 0.7688, 0.6239], ["O", 0.3279, 0.3605, 0.9848], ["O", 0.4082, 0.2597, 0.7957], ["Si", 0.9683, 0.6486, 0.7569], ["Si", 0.4837, 0.162, 0.7739], ["O", 0.1703, 0.1711, 0.7325], ["O", 0.1223, 0.7695, 0.9241], ["Si", 0.8383, 0.879, 0.7683], ["O", 0.5161, 0.2793, 0.6272], ["O", 0.1313, 0.8864, 0.5659], ["O", 0.6192, 0.8122, 0.6133], ["O", 0.6097, 0.1595, 0.4593], ["O", 0.0185, 0.6649, 0.5807], ["O", 0.5084, 0.4958, 0.704], ["O", 0.5808, 0.2179, 0.8766], ["O", 0.8124, 0.0146, 0.9429], ["O", 0.9434, 0.1984, 0.5103], ["O", 0.193, 0.1658, 0.9853], ["O", 0.7263, 0.422, 0.7528], ["O", 0.6732, 0.1606, 0.5931], ["O", 0.8905, 0.8355, 0.9784], ["O", 0.5386, 0.7268, 0.7019], ["O", 0.883, 0.8424, 0.898], ["La", 0.3019, 0.9612, 0.5284], ["La", 0.6279, 0.3282, 0.6846], ["Si", 0.8846, 0.65, 0.5996], ["O", 0.8753, 0.4345, 0.8822], ["Si", 0.8534, 0.5539, 0.9055], ["Si", 0.9031, 0.9114, 0.9389], ["O", 0.7196, 0.1345, 0.6712], ["O", 0.0577, 0.287, 0.6826], ["O", 0.1769, 0.6172, 0.8485], ["O", 0.4451, 0.7686, 0.567], ["La", 0.0097, 0.7522, 0.8526], ["O", 0.1547, 0.5379, 0.6316], ["La", 0.0613, 0.3642, 0.9015], ["O", 0.8052, 0.3611, 0.4821], ["O", 0.2294, 0.342, 0.5513], ["O", 0.2273, 0.2798, 0.9187], ["Si", 0.5572, 0.8521, 0.5709]]}, "definitions": "The barrier for holes is the channel's valence edge less the insulator's, and that for electrons is the insulator's conduction edge less the channel's. By our own rule, the glass's valence edge passes over one filled level for every 20 anions, which in oxides usually puts it 0.2 to 0.7 eV under the highest, and with nitrogen can put it further. Its conduction edge passes over up to as many empty levels that are spread over fewer than ten atoms.", "run_times": ["r²SCAN and HSE06 on the channel's crystal in our DFT code (8 atoms): 28 s on 16 vCPUs (AMD EPYC).", "melt, quench and vibrations of the glass with PET-MAD, 6 runs (99 atoms): 2,179 to 2,580 s each on 4 vCPUs (AMD EPYC).", "r²SCAN relaxation of the glass in our DFT code, 6 runs (99 atoms): 121 to 336 s each on 16 vCPUs (AMD EPYC, Intel Xeon).", "levels of the glass in our DFT code, once with HSE06 and twice with dielectric-dependent PBE0, 6 runs (99 atoms): 197 to 767 s each on 16 vCPUs (AMD EPYC, Intel Xeon).", "melt and quench of the insulator on the channel with PET-MAD, 10 runs (243 atoms): 645 to 1,238 s each on 16 vCPUs (AMD EPYC, Intel Xeon).", "r²SCAN relaxation of the stack in our DFT code, 10 runs (243 atoms): 267 to 390 s each on 16 vCPUs (AMD EPYC, Intel Xeon)."]}